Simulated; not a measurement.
{"formula": "BaSr2PbCl8", "space_group": "Pmmm", "property": "refractive index and optical absorption", "method": {"name": "r²SCAN with spin–orbit coupling, by independent particles, with the shift that would give HSE06's gap without the coupling, and without excitons, local fields or phonons", "program": "dft", "known_error": "In our tests it missed 15 measured gaps of compounds of Tl, Pb or Bi by 0.4 eV on average, mostly too low, and eight refractive indices were 4% too high."}, "notes": ["Each transition is smeared by 0.1 eV, which limits how well an onset is placed.", "In our tests on five halides of Tl or Pb, HSE06's gap with the coupling was 0.4 to 1.0 eV narrower than the measured one.", "The remaining notes are on the crystal's structure and ground state.", "Without spin–orbit coupling, the gap in r²SCAN+rVV10 of a halide of Tl or Pb is typically about 10% too narrow.", "With spin–orbit coupling a gap in r²SCAN+rVV10 is usually too narrow, so it needn't be nearer the real one than the gap without."], "values": {"refractive_index_at_long_wavelengths": 1.82, "electronic_permittivity": 3.31, "refractive_index_at_589_nm": 1.86, "refractive_index_at_589_nm_by_polarisation": {"along a": 1.86, "along b": 1.87, "along c": 1.86}, "birefringence_at_long_wavelengths": 0.008, "birefringence_at_589_nm": 0.009, "abbe_number": 28, "onset_of_direct_absorption_at_1_per_μm_eV": 4.62, "onset_above_band_gap_eV": 0.1, "onset_of_direct_absorption_at_10_per_μm_eV": 4.76, "direct_absorption_at_589_nm_per_μm": 0, "efficiency_of_an_ideal_solar_cell_0.5_μm_thick_by_direct_absorption_percent": 0.0}, "structure": {"cell": {"a": 4.99, "b": 7.051, "c": 9.909}, "sites": [["Ba", "1a", 0, 0, 0], ["Sr", "2t", 0.5, 0.5, 0.255], ["Pb", "1c", 0, 0, 0.5], ["Cl", "2o", 0.5, 0.262, 0], ["Cl", "2p", 0.5, 0.2476, 0.5], ["Cl", "4u", 0, 0.2562, 0.2579]], "relaxed_in": "r²SCAN+rVV10", "starting_structure": "a calculated one from the Alexandria database"}, "ground_state": {"method": "r²SCAN+rVV10", "program": "dft", "energy_above_hull_meV_per_atom": 23, "magnetic_order": "none"}, "notes_on_the_results": {"notes": ["Every transition is moved up by 0.60 eV, which without the coupling would make the least direct gap 5.43 eV, as in HSE06. The coupling narrows r²SCAN's least direct gap by 0.81 eV, to 4.02 eV, which the shift makes 4.62 eV. It narrows r²SCAN's band gap by 0.91 eV, and the same change turns the 5.43 eV in HSE06 into 4.52 eV.", "All polarisations reach 1 per μm together, at 4.62 eV.", "Up to 12 eV, the mean ε₂, smoothed by 0.1 eV, has peaks of 2.9 at 5.1 eV, 3.8 at 6.6 eV and 4.6 at 8.8 eV.", "Without the coupling, by the same functional and shift, absorption would reach 1 per μm at 5.43 eV, which is at its band gap of 5.43 eV; the spread between polarisations would be 0.39 eV; the index at 589 nm would be 1.84; the Abbe number would be 32.9; a film's efficiency would be 0.0%."]}, "run_times": {"this_property": ["r²SCAN single point, 2 runs (12 atoms): 9 s (36 k-points) and 17 s (108 k-points) on 4 vCPUs (Intel Xeon).", "r²SCAN single point with band energies (12 atoms, 36 k-points, bands at 55 k-points): 7 s on 16 vCPUs (Intel Xeon).", "r²SCAN single point with band energies, 2 runs (12 atoms, 36 k-points): 10 s (bands at 20 k-points) and 19 s (bands at 28 k-points) on 4 vCPUs.", "HSE06 single point with band energies (12 atoms, 16 k-points, bands at 6 k-points): 15 s on 16 vCPUs (Intel Xeon).", "r²SCAN+SOC single point with band energies (12 atoms, 36 k-points, with a search for the band edges over many further k-points): 23 s on 16 vCPUs (AMD EPYC).", "r²SCAN+SOC single point with independent-particle optics (12 atoms, 90 k-points, 2,430-point k-mesh for the optics, 254 bands): 16 min on 16 vCPUs (AMD EPYC).", "r²SCAN single point with independent-particle optics (12 atoms, 90 k-points, 2,430-point k-mesh for the optics, 127 bands): 90 s on 16 vCPUs (Intel Xeon).", "r²SCAN single point with independent-particle optics (12 atoms, 48 k-points, 24-point k-mesh for the optics, 127 bands, k·p interpolation between the k-points): 46 s on 4 vCPUs (AMD EPYC).", "Together these used 4.9 vCPU-hours."]}}